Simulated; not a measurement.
{"formula": "Ba4VN4", "space_group": "P-1", "property": "Seebeck coefficient against doping and temperature", "of": {"carriers": "holes"}, "method": {"name": "Boltzmann equation at a constant relaxation time, on HSE06's bands with spin–orbit coupling, as our own script fitted them to its levels and r²SCAN's", "program": "The DFT code and BoltzTraP2 26.3.1", "known_error": "In our tests on 16 doped crystals with gaps under 1 eV in r²SCAN, it missed 66 measured coefficients by 20 μV/K in the median, and nine in ten by under 70. Our checks add no k-points between the lines that a note describes, so a value can occasionally be off by several times what they show, above all where many bands cross near an edge, as in a supercell."}, "notes": ["Each mass is that of one parabolic band with as many holes and the same conductivity or Seebeck coefficient. Those are of the holes alone, and count the undoped crystal's own among them.", "While one sign of carrier conducts, the coefficient depends on how the relaxation time changes with energy, and not on its length. The second set of values has scattering in proportion to the density of states, which in doped crystals missed measurements by more, nearly always falling short, and sometimes had the wrong sign.", "The highest power factor is sought among the dopings of 10¹⁷ to 10²¹ per cm³ that give the coefficient the carriers' own sign, and leave the Fermi level within 0.5 eV of the gap.", "Doping only moves the Fermi level in the static crystal's bands, which is crude at 10²¹ per cm³. Phonon drag and polarons are left out, and whether the crystal can be so doped or so heated isn't calculated."], "caution": "Some of these results are doubtful; see the notes after them.", "structure": {"cell": {"a": 6.666, "b": 7.185, "c": 9.863, "alpha": 69.52, "beta": 75.48, "gamma": 69.77}, "sites": [["Ba", "2i", 0.0858, 0.2429, 0.4439], ["Ba", "2i", 0.1733, 0.1803, 0.0277], ["Ba", "2i", 0.3893, 0.6968, 0.8543], ["Ba", "2i", 0.4, 0.3012, 0.6585], ["V", "2i", 0.1768, 0.685, 0.2187], ["N", "2i", 0.0599, 0.0944, 0.7839], ["N", "2i", 0.1336, 0.4949, 0.1542], ["N", "2i", 0.245, 0.5538, 0.4046], ["N", "2i", 0.4143, 0.7601, 0.1027]], "relaxed_in": "r²SCAN", "starting_structure": "a calculated one from the Materials Project"}, "values": {"net_doping_per_cm3": [1e+18, 1e+19, 1e+20, 1e+21], "seebeck_coefficient_microvolt_per_K": {"300 K": [560, 368, 181, 34], "600 K": [22, 251, 245, 61], "900 K": [1, 36, 201, 78]}, "seebeck_coefficient_with_scattering_by_density_of_states_microvolt_per_K": {"300 K": [508, 319, 134, 28], "600 K": [10, 214, 210, 51], "900 K": [39, 67, 188, 69]}, "seebeck_coefficient_by_axis_microvolt_per_K": {"best conducting": {"300 K": [562, 368, 182, 34], "600 K": [130, 309, 246, 60], "900 K": [83, 115, 224, 75]}, "second": {"300 K": [543, 360, 195, 39], "600 K": [-146, 128, 265, 78], "900 K": [-99, -67, 168, 103]}, "third": {"300 K": [564, 376, 154, 6], "600 K": [-287, -40, 188, 22], "900 K": [-264, -246, -11, 42]}}, "conductivity_over_relaxation_time_1e18_per_ohm_m_s": {"300 K": [0.029, 0.29, 2.7, 18], "600 K": [0.27, 0.35, 2.3, 16], "900 K": [1.4, 1.4, 2.3, 14]}, "conductivity_over_relaxation_time_by_axis_1e18_per_ohm_m_s": {"best conducting": {"300 K": [0.071, 0.7, 6.7, 46], "600 K": [0.55, 0.81, 5.6, 40], "900 K": [2.7, 2.8, 5.4, 35]}, "second": {"300 K": [0.0094, 0.093, 0.89, 8.0], "600 K": [0.15, 0.16, 0.86, 7.4], "900 K": [0.79, 0.78, 1.0, 6.9]}, "third": {"300 K": [0.0066, 0.065, 0.6, 1.7], "600 K": [0.11, 0.095, 0.39, 1.5], "900 K": [0.55, 0.51, 0.43, 1.3]}}, "undoped_seebeck_coefficient_microvolt_per_K": {"300 K": -64, "600 K": -15, "900 K": -3}, "undoped_seebeck_coefficient_with_scattering_by_density_of_states_microvolt_per_K": {"300 K": -220, "600 K": -21, "900 K": 36}, "undoped_seebeck_coefficient_by_axis_microvolt_per_K": {"best conducting": {"300 K": 97, "600 K": 95, "900 K": 79}, "second": {"300 K": -369, "600 K": -175, "900 K": -102}, "third": {"300 K": -411, "600 K": -309, "900 K": -266}}, "undoped_conductivity_over_relaxation_time_1e18_per_ohm_m_s": {"300 K": 0.0032, "600 K": 0.27, "900 K": 1.4}, "undoped_conductivity_over_relaxation_time_by_axis_1e18_per_ohm_m_s": {"best conducting": {"300 K": 0.0063, "600 K": 0.54, "900 K": 2.7}, "second": {"300 K": 0.0018, "600 K": 0.15, "900 K": 0.79}, "third": {"300 K": 0.0013, "600 K": 0.12, "900 K": 0.55}}, "undoped_carriers_of_each_sign_per_cm3": {"300 K": 5e+16, "600 K": 5.7e+18, "900 K": 3.7e+19}, "fermi_level_below_the_valence_band_top_eV": {"300 K": [-0.11, -0.05, 0.02, 0.17], "600 K": [-0.18, -0.14, -0.03, 0.17], "900 K": [-0.18, -0.17, -0.09, 0.15]}, "conductivity_mass_in_electron_masses": {"300 K": [0.98, 0.98, 1.0, 1.5], "600 K": [1.2, 1.2, 1.2, 1.7], "900 K": [1.5, 1.5, 1.5, 2.0]}, "seebeck_mass_in_electron_masses": {"300 K": [1.7, 1.7, 1.8, 1.1], "600 K": [1.6, 1.6, 1.6, 1.0], "900 K": [null, 1.3, 1.3, 0.92]}, "highest_power_factor_over_relaxation_time_1e10_W_per_m_K2_s": {"300 K": 9.1, "600 K": 16, "900 K": 17}, "doping_at_that_power_factor_per_cm3": {"300 K": 1e+20, "600 K": 2e+20, "900 K": 3e+20}, "seebeck_coefficient_at_that_power_factor_microvolt_per_K": {"300 K": 153, "600 K": 175, "900 K": 165}, "gap_of_these_bands_eV": 0.36}, "ground_state": {"method": "r²SCAN", "program": "dft", "energy_above_hull_meV_per_atom": 26, "magnetic_order": "none"}, "notes_on_the_results": {"notes": ["The bands are r²SCAN's, corrected by a fit to HSE06's own levels at 49 k-points. Near the edges the fit misses a point that is left out of it by about 9 meV, on average.", "The bands have a gap of 0.36 eV, against a gap of 0.16 eV in r²SCAN with spin–orbit coupling. HSE06 was made self-consistent on a thin k-mesh, which can widen a narrow gap by about 0.05 eV.", "Within 0.3 eV of their top, the valence bands have maxima at the zone-boundary point k = (0.5, 0.5, 0) (one valley). Here k is in the reciprocal axes of the conventional cell. Valleys with a barrier of under 15 meV between them count as one. Where two bands cross, the interpolation can make the crossing look like a valley.", "The sums count the calculated bands' states within 1.2 eV of the band edges, with BoltzTraP2's limit on the Fermi function's argument (fd._FD_XMAX) set to 60. For the second set, our script finds the mean squared velocity at each energy in bins of 0.005 meV, on up to eight randomly shifted k-meshes.", "BoltzTraP2 interpolated the bands from 1,540 k-points that symmetry leaves distinct, and misses further points near the edges by about 1 meV. The crystal's lattice planes lie up to 9.1 Å apart, so each k-point near a band edge was put on a line of 16 across the zone, at right angles to those planes. As a check, the sums were repeated with lines of half as many, and with a Fourier series that is smoother from one line to the next, each time with other random shifts. That changes the given tables of Seebeck coefficients and conductivities by 1% or less, with a coefficient's size taken as at least 86 μV/K and at most 500. A Seebeck mass is also null where the coefficient is under 10 μV/K in size.", "The undoped crystal's own electrons and holes change the coefficient by 10 μV/K or more up to 10¹⁹ per cm³ at 600 K and up to 10²⁰ at 900 K, and the second set's often at heavier doping and lower temperature too. Those values hang on the gap, and on giving electrons and holes the same relaxation time.", "The undoped values hang on the gap, and the coefficient above all on the assumption that electrons and holes have the same relaxation time. At 900 K the two sets disagree even in its sign, so the bands alone don't settle it. At 300 K they hold only for a perfect crystal, since a real one's defects can outnumber so few carriers.", "The values without an axis are for grains of all orientations side by side. In so low a symmetry the axes are the conductivity's principal ones, which are found anew at each doping and temperature. It can conduct under 5% as well along the third as it does at best, so the coefficient there is of little use, and a few carriers of the other sign can set it.", "The remaining notes are on the crystal's structure and ground state.", "In r²SCAN, a gap as narrow as this crystal's is often half the real one, or less."]}, "run_times": {"this_property": ["r²SCAN+SOC single point with band energies, 10 runs (18 atoms, 48 k-points): from 32 s (bands at 7 k-points) to 2.0 min (bands at 95 k-points) on 16 vCPUs (Intel Xeon), summing to 13 min.", "Gaussian-process model of a hybrid's correction to the bands, 4 runs: 2 to 4 s each on 4 vCPUs (AMD EPYC), summing to 11 s.", "HSE06+SOC single point with band energies, 4 runs (18 atoms, 12 k-points, light settings): from 78 s (bands at 9 k-points) to 2.4 min (bands at 12 k-points) on 32 vCPUs (Intel Xeon), summing to 7.4 min.", "r²SCAN+SOC single point with band energies, 11 runs (18 atoms, 48 k-points): from 68 s (bands at 89 k-points) to 2.3 min (bands at 90 k-points) on 16 vCPUs (Intel Xeon), summing to 18 min.", "BoltzTraP2, band interpolation and Boltzmann transport, 3 runs (18 atoms, 7 bands): from 21 s (1,164 irreducible k-points) to 26 s (1,540 irreducible k-points) on 4 vCPUs (AMD EPYC), summing to 70 s.", "BoltzTraP2, band interpolation and search for valleys (18 atoms, 7 bands, 562 irreducible k-points): 7 s on 4 vCPUs (AMD EPYC).", "Together these used 12 vCPU-hours."]}}